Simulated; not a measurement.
{"formula": "CsK2Sc(PO4)2", "space_group": "P-3m1", "property": "Bader charges", "method": {"name": "r²SCAN, with Bader's analysis of the density", "program": "our DFT code", "known_error": "In our tests on over 100 crystals, our DFT code's and VASP's mean charges of an element differed by 0.01 e in the median, and by about 0.3 e at most, in perchlorates, where our DFT code's match a calculation with all the electrons."}, "notes": ["A Bader charge is not an oxidation state: in a salt it's usually smaller, and in an alloy it also counts how the atoms share the space.", "Our own script averages the atoms' charges, and gives any maximum of the density on a bond between two like atoms of a non-metal or metalloid to those atoms.", "The remaining notes are on the crystal's structure and ground state.", "The gap in r²SCAN is typically 20 to 30% too narrow, by our tests."], "values": {"mean_charges_e": {"Cs": 0.88, "K": 0.87, "Sc": 2.21, "P": 3.86, "O": -1.57}, "mean_basin_volumes_Å3": {"Cs": 31.6, "K": 18.1, "Sc": 8.3, "P": 2.7, "O": 15.6}}, "structure": {"cell": {"a": 5.507, "c": 7.863}, "sites": [["Cs", "1a", 0, 0, 0], ["K", "2d", "1/3", "2/3", 0.2563], ["Sc", "1b", 0, 0, 0.5], ["P", "2d", "1/3", "2/3", 0.7201], ["O", "2d", "1/3", "2/3", 0.9125], ["O", "6i", 0.1807, 0.8193, 0.6519]], "relaxed_in": "r²SCAN", "starting_structure": "a measured one from the Crystallography Open Database"}, "ground_state": {"method": "r²SCAN", "program": "our DFT code", "energy_above_hull_meV_per_atom": 0, "magnetic_order": "none"}, "run_times": {"this_property": ["Our DFT code, r²SCAN single point with Bader charges (14 atoms, 240 k-points): 15 s on 4 vCPUs (AMD EPYC)."]}}